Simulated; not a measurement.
{"material": "amorphous P₀.₈La₀.₂O₂.₃ on 4H-SiC", "family": "amorphous insulators on GaN and silicon carbide", "design": {"channel": "4H-SiC", "host": "P", "guest": "La", "share": 0.2, "nitrogen": 0}, "what": "one cell of amorphous P₀.₈La₀.₂O₂.₃", "formula": "La6O69P24", "method": "Quenched from the melt with the learned potential PET-MAD, which also gave the vibrations, and relaxed with its cell in r²SCAN (our DFT code). The gap with vibrations is from one snapshot, so its difference from the gap at rest is noisy. A gap is at Γ. It passes over one filled level for every 20 anions, and up to as many empty ones that are spread over fewer than ten atoms. The optical permittivity is from r²SCAN in VASP.", "check_against_measurements": {"summary": "Barriers for holes were compared with 18 photoemission values from three groups, mostly of simple oxides on GaN. A change of insulator within one group's values was 0.63 eV off, against 1.03 eV for predicting no change, but among the metal oxides alone it was hardly better than predicting no change. Barriers for electrons failed the same check (1.6 eV off, no better than no change), and oxynitrides, the interface's own dipole and the other properties are unchecked.", "properties": {"barrier for holes": {"bar": "missed, with an error in a change of 0.63 eV, where 0.5 was allowed and predicting no change gives 1.03", "least_change_taken_as_resolved": "0.65 eV"}}, "failed": {"barrier for electrons": "an error in a change of 1.63 eV, against a bar of 0.50 and 1.60 for predicting no change"}}, "known_limit": "Against 12 measured cases on GaN and SiC, ten of this method's conduction edges were within about 0.8 eV, as often high as low. MgO's was about 3 eV too low, and that of an oxide of Al and Ti 1.5 eV too high. So a change in the barrier for electrons between insulators was no better than predicting none.", "caveats": ["By our own rule, a cell is partly crystallised if its cations' strongest Bragg peak is over half a perfect crystal's. Glassy ones have 0.15 to 0.4 of it, and some lie between.", "The hybrid's gaps of these glasses can miss those of real films by about 2 eV either way. Silica's is 9.9 eV against a measured 8.9 (Afanas'ev and Stesmans, 2000), and MgO's barriers on GaN are 2.3 eV for holes and 0.1 for electrons, against a measured 1.2 and 2.8 (Supardan and colleagues, 2019)."], "quench_ps": 13.8, "partly_crystallised": false, "density_g_cm3": 2.681, "optical_permittivity_zz": 2.235, "gap_ev": {"r2scan": 5.166, "hse06": 6.531, "dielectric_dependent_pbe0": 9.328, "dielectric_dependent_pbe0_with_vibrations": 9.005}, "cations": {"La": {"anions_around": 7.167, "median_bond_angstrom": 2.465}, "P": {"anions_around": 4.0, "median_bond_angstrom": 1.56}}, "largest_force_left_ev_angstrom": 0.382, "structure_from_learned_potential": {"lattice_angstrom": [[11.71, 0.0, 0.0], [0.0, 11.71, 0.0], [0.0, 0.0, 11.71]], "sites_fractional": [["La", 0.7976, 0.6494, 0.5136], ["O", 0.2906, 0.861, 0.6328], ["O", 0.1175, 0.191, 0.5207], ["O", 0.5862, 0.1203, 0.6606], ["P", 0.7858, 0.9347, 0.3693], ["P", 0.8967, 0.3263, 0.3361], ["P", 0.383, 0.7234, 0.3393], ["P", 0.5218, 0.9758, 0.9269], ["O", 0.7259, 0.249, 0.0667], ["O", 0.4344, 0.0134, 0.0063], ["O", 0.6966, 0.5747, 0.9987], ["P", 0.8988, 0.1331, 0.7295], ["O", 0.8185, 0.3532, 0.4325], ["O", 0.8769, 0.9868, 0.278], ["O", 0.3601, 0.6165, 0.2773], ["P", 0.7132, 0.3069, 0.176], ["P", 0.4696, 0.6184, 0.5585], ["O", 0.1144, 0.8039, 0.8115], ["La", 0.7732, 0.7785, 0.0295], ["O", 0.9286, 0.9932, 0.717], ["O", 0.5915, 0.8687, 0.9427], ["O", 0.0675, 0.0527, 0.3599], ["O", 0.2055, 0.0529, 0.6947], ["O", 0.3294, 0.3101, 0.4895], ["O", 0.467, 0.1696, 0.3974], ["La", 0.1949, 0.2583, 0.7136], ["O", 0.3129, 0.4632, 0.0366], ["O", 0.0652, 0.7608, 0.2968], ["P", 0.8445, 0.8908, 0.7328], ["P", 0.6047, 0.5047, 0.0496], ["La", 0.1995, 0.6878, 0.6569], ["O", 0.6479, 0.6988, 0.3686], ["O", 0.0937, 0.4753, 0.9897], ["O", 0.4188, 0.5044, 0.4986], ["P", 0.1627, 0.1109, 0.4354], ["P", 0.4121, 0.3872, 0.5706], ["O", 0.065, 0.4118, 0.6303], ["P", 0.6134, 0.7794, 0.2776], ["O", 0.0183, 0.364, 0.3366], ["O", 0.4025, 0.0354, 0.604], ["P", 0.4717, 0.0932, 0.7098], ["O", 0.5296, 0.3401, 0.5737], ["O", 0.2314, 0.0077, 0.4852], ["O", 0.0088, 0.1136, 0.1586], ["O", 0.6582, 0.2592, 0.2805], ["O", 0.3401, 0.4057, 0.6733], ["P", 0.0203, 0.789, 0.894], ["O", 0.6247, 0.0797, 0.915], ["O", 0.9243, 0.6084, 0.3636], ["O", 0.6403, 0.4298, 0.1517], ["O", 0.8206, 0.1354, 0.8445], ["O", 0.5232, 0.4385, 0.9578], ["P", 0.9653, 0.0895, 0.2712], ["O", 0.0069, 0.1887, 0.7618], ["O", 0.9708, 0.4769, 0.8105], ["P", 0.2776, 0.9852, 0.6155], ["P", 0.0636, 0.542, 0.8783], ["O", 0.8966, 0.8059, 0.8244], ["O", 0.3884, 0.6099, 0.8933], ["O", 0.3648, 0.3325, 0.2822], ["O", 0.3967, 0.185, 0.7558], ["O", 0.4819, 0.9855, 0.7941], ["O", 0.8988, 0.1859, 0.3375], ["O", 0.8383, 0.3576, 0.2172], ["O", 0.1784, 0.6237, 0.43], ["O", 0.7448, 0.0268, 0.4456], ["P", 0.1491, 0.747, 0.3994], ["O", 0.4766, 0.807, 0.2884], ["P", 0.198, 0.3862, 0.0135], ["La", 0.1934, 0.458, 0.2972], ["O", 0.1698, 0.5628, 0.8138], ["P", 0.4174, 0.5282, 0.9809], ["O", 0.062, 0.5736, 0.2018], ["P", 0.7476, 0.0391, 0.8998], ["O", 0.839, 0.8294, 0.4133], ["O", 0.2137, 0.3152, 0.9105], ["O", 0.5955, 0.6125, 0.5706], ["P", 0.9777, 0.6558, 0.2554], ["O", 0.1721, 0.3416, 0.1285], ["O", 0.849, 0.4757, 0.629], ["P", 0.9709, 0.4921, 0.6647], ["O", 0.0002, 0.6188, 0.6439], ["O", 0.8305, 0.1689, 0.6303], ["O", 0.6762, 0.9007, 0.2902], ["O", 0.2499, 0.1694, 0.3503], ["O", 0.11, 0.8105, 0.5014], ["O", 0.8019, 0.982, 0.9986], ["O", 0.7401, 0.9471, 0.7947], ["La", 0.6693, 0.2113, 0.4915], ["O", 0.0016, 0.653, 0.9229], ["O", 0.3993, 0.644, 0.6602], ["P", 0.3681, 0.2429, 0.3721], ["O", 0.4282, 0.71, 0.4644], ["O", 0.4918, 0.5741, 0.0889], ["O", 0.6305, 0.7452, 0.1566], ["O", 0.8075, 0.8241, 0.6339], ["O", 0.8924, 0.7101, 0.1758], ["O", 0.0007, 0.8471, 0.003], ["O", 0.2715, 0.7998, 0.3507]]}, "structure_after_r2scan": {"lattice_angstrom": [[11.007, -0.04, -0.863], [-0.04, 11.694, 0.105], [-0.863, 0.105, 12.971]], "sites_fractional": [["La", 0.8082, 0.6674, 0.4959], ["O", 0.2689, 0.8604, 0.6752], ["O", 0.1237, 0.1948, 0.5335], ["O", 0.6023, 0.1069, 0.6427], ["P", 0.772, 0.9606, 0.3909], ["P", 0.9087, 0.2995, 0.3062], ["P", 0.3859, 0.7129, 0.3303], ["P", 0.5341, 0.9979, 0.9015], ["O", 0.6036, 0.2687, 0.1817], ["O", 0.4395, 0.0489, 0.9519], ["O", 0.6936, 0.6032, 0.0338], ["P", 0.9308, 0.1369, 0.7458], ["O", 0.8642, 0.2577, 0.4023], ["O", 0.8349, 0.009, 0.2938], ["O", 0.3602, 0.6096, 0.2669], ["P", 0.66, 0.3623, 0.2441], ["P", 0.4917, 0.6232, 0.5436], ["O", 0.1276, 0.758, 0.8429], ["La", 0.7777, 0.8047, 0.0489], ["O", 0.9507, 0.9975, 0.7368], ["O", 0.6003, 0.8887, 0.9369], ["O", 0.0434, 0.0717, 0.3783], ["O", 0.2121, 0.0628, 0.7037], ["O", 0.3443, 0.3069, 0.512], ["O", 0.4898, 0.1877, 0.4251], ["La", 0.2209, 0.266, 0.7158], ["O", 0.2824, 0.501, 0.0055], ["O", 0.0495, 0.7468, 0.3341], ["P", 0.8526, 0.8979, 0.7329], ["P", 0.5901, 0.5434, 0.0711], ["La", 0.2317, 0.6673, 0.6914], ["O", 0.6569, 0.707, 0.3377], ["O", 0.0624, 0.4297, 0.9398], ["O", 0.4345, 0.5033, 0.5042], ["P", 0.1516, 0.1055, 0.4633], ["P", 0.4315, 0.3949, 0.5827], ["O", 0.0683, 0.393, 0.6183], ["P", 0.605, 0.8057, 0.2727], ["O", 0.0297, 0.3584, 0.3129], ["O", 0.3902, 0.0225, 0.6055], ["P", 0.4886, 0.0897, 0.6887], ["O", 0.5589, 0.3532, 0.6053], ["O", 0.1832, 0.9862, 0.5197], ["O", 0.0118, 0.9973, 0.1904], ["O", 0.6434, 0.3855, 0.3535], ["O", 0.3575, 0.4275, 0.6655], ["P", 0.0136, 0.7419, 0.8886], ["O", 0.652, 0.0923, 0.8987], ["O", 0.896, 0.5957, 0.3561], ["O", 0.6159, 0.4872, 0.1782], ["O", 0.8476, 0.142, 0.839], ["O", 0.5113, 0.4621, 0.9841], ["P", 0.9588, 0.0621, 0.2669], ["O", 0.0478, 0.1905, 0.7887], ["O", 0.9394, 0.4415, 0.756], ["P", 0.2622, 0.98, 0.6362], ["P", 0.0347, 0.5022, 0.8358], ["O", 0.9015, 0.8054, 0.8164], ["O", 0.379, 0.6117, 0.8653], ["O", 0.3255, 0.3139, 0.3183], ["O", 0.4258, 0.1917, 0.7242], ["O", 0.5011, 0.9906, 0.7769], ["O", 0.9242, 0.1891, 0.2329], ["O", 0.807, 0.3721, 0.235], ["O", 0.188, 0.5786, 0.3993], ["O", 0.7493, 0.0537, 0.4606], ["P", 0.1634, 0.7031, 0.4095], ["O", 0.4571, 0.8077, 0.2773], ["P", 0.1989, 0.3811, 0.9855], ["La", 0.189, 0.46, 0.2495], ["O", 0.1535, 0.5208, 0.7976], ["P", 0.3987, 0.5524, 0.9659], ["O", 0.022, 0.5841, 0.2063], ["P", 0.7757, 0.0417, 0.8829], ["O", 0.8424, 0.857, 0.4315], ["O", 0.25, 0.3164, 0.906], ["O", 0.6273, 0.6196, 0.569], ["P", 0.9508, 0.658, 0.2707], ["O", 0.1865, 0.3426, 0.092], ["O", 0.8374, 0.4423, 0.5662], ["P", 0.9606, 0.4657, 0.6281], ["O", 0.9887, 0.5952, 0.6239], ["O", 0.8596, 0.1808, 0.649], ["O", 0.6413, 0.9235, 0.3298], ["O", 0.2644, 0.1355, 0.4061], ["O", 0.1584, 0.7409, 0.5171], ["O", 0.8453, 0.9837, 0.9741], ["O", 0.7489, 0.956, 0.7861], ["La", 0.6995, 0.2458, 0.5123], ["O", 0.967, 0.61, 0.8664], ["O", 0.4206, 0.6692, 0.6221], ["P", 0.3663, 0.2379, 0.4093], ["O", 0.4652, 0.697, 0.439], ["O", 0.4679, 0.623, 0.0634], ["O", 0.6212, 0.8164, 0.1614], ["O", 0.8105, 0.8447, 0.6336], ["O", 0.8654, 0.7396, 0.2057], ["O", 0.9918, 0.7643, 0.9959], ["O", 0.2692, 0.7747, 0.3575]]}, "run_times": ["r²SCAN and HSE06 on the channel's crystal in our DFT code (8 atoms): 8 s on 16 vCPUs (Intel Xeon).", "melt, quench and vibrations of the glass with PET-MAD, 6 runs (99 atoms): 812 to 2,364 s each on 4 vCPUs (AMD EPYC, Intel Xeon).", "r²SCAN relaxation of the glass in our DFT code, 6 runs (99 atoms): 220 to 445 s each on 16 vCPUs (AMD EPYC).", "levels of the glass in our DFT code, once with HSE06 and twice with dielectric-dependent PBE0, 6 runs (99 atoms): 234 to 857 s each on 16 vCPUs (AMD EPYC, Intel Xeon).", "melt and quench of the insulator on the channel with PET-MAD, 10 runs (279 atoms): 744 to 5,520 s each on 16 vCPUs (AMD EPYC, Intel Xeon).", "r²SCAN relaxation of the stack in our DFT code, 10 runs (375 atoms): 284 to 669 s each on 16 vCPUs (AMD EPYC, Intel Xeon)."]}